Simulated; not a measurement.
{"formula": "CaFe4Sn6", "space_group": "I-42m", "property": "orbital make-up of the electronic states", "method": {"name": "r²SCAN, with Löwdin's projections of the states", "program": "our DFT code", "known_error": "In our tests on 61 crystals, our DFT code and VASP agreed within 0.05 eV on a centre and 1 point on a share nine times in ten, but another choice of orbitals often changes a share by 10 to 60% of itself, and typically moves a centre by 0.1 eV, or by 0.3 for an early metal's d and 0.7 for a metal's p."}, "notes": ["Our DFT code projects the states on free atoms' orbitals, made orthogonal by Löwdin's method, and our own script averages over energy, so counts and shares are approximate.", "A shell's centre is the mean energy of the middle 80% of its filled states, over all its element's atoms, and its marks are the means around their 10% and 90% points. Its count includes its share of the bonds, so a formally empty shell has one too.", "Energies are from the Fermi level, and states are counted down to −12 eV, or −17 for Sn 5s and Sn 5p. A shell may have gaps between its marks, so its centre is a mean and needn't be a level. Weight in a distant band can pull a mark far out, and the centre too.", "Densities of states are of both spins, and are converged to about 5%, except beside narrow peaks and in dips. Those at the Fermi level are averaged over about 0.1 eV, so beside a steep edge they take in its tail.", "The rest of the states lies in shells that aren't named, such as most elements' outer s, or in no orbital, as between the atoms. Most metals' empty p shells aren't projected on, so their neighbours' counts and shares take in part of that weight.", "The empty d shell of Ca is projected on for the shares, and not for the counts.", "The d shell of Ca is wide enough to take in part of the neighbours' states, so its weight at the Fermi level can be too high.", "These states are calculated without spin–orbit coupling, which would split Sn 5p.", "The remaining notes are on the crystal's structure and ground state.", "r²SCAN puts the magnetic metals Cr, Fe and Co too low in energy beside many of their compounds, so one that has been made can seem unstable, most of all where that element is among its competing phases. r²SCAN puts grey tin, the reference for Sn, about 0.1 eV per atom too far below white tin, the metal (against the real difference in Mehl et al., arXiv:2010.07168). So a metal's formation energy can be about 0.1 eV too high for each Sn atom, as our fit to measured intermetallics also finds, with a wide scatter. That changes its energy above the hull only where elemental Sn is a competing phase.", "r²SCAN can give a metal moments that are too large, or that the real one lacks, and can choose the wrong order."], "caution": "The crystal's structure or ground state is in some doubt; see the notes after the results.", "values": {"filled_shells": {"Fe 3d": {"electrons_per_atom": 6.9, "centre_eV": -2.64, "lower_mark_eV": -4.5, "upper_mark_eV": -0.8}, "Sn 5s": {"electrons_per_atom": 1.6, "centre_eV": -7.58, "lower_mark_eV": -10.1, "upper_mark_eV": -2.9}, "Sn 5p": {"electrons_per_atom": 2.8, "centre_eV": -3.38, "lower_mark_eV": -7.5, "upper_mark_eV": -0.9}}, "states_at_the_fermi_level_per_eV_per_atom": 0.51, "mean_states_per_eV_per_atom_in_ranges_from_the_fermi_level": {"−1.5 to 0 eV": 0.58, "−0.3 to 0 eV": 0.53, "0 to 0.3 eV": 0.41, "0 to 1.5 eV": 0.71}, "shares_at_the_fermi_level_percent": {"Fe 3d": 52, "Sn 5p": 32, "Sn 5s": 6, "Ca 3d": 5, "the rest": 5}, "states_at_the_fermi_level_per_eV_per_atom_of_its_element": {"Ca 3d": 0.26, "Fe 3d": 0.74, "Sn 5s": 0.052, "Sn 5p": 0.3}}, "structure": {"cell": {"a": 6.849, "c": 9.586}, "sites": [["Ca", "2a", 0, 0, 0], ["Fe", "8i", 0.1514, 0.1514, 0.4308], ["Sn", "4c", 0, 0.5, 0], ["Sn", "8i", 0.1883, 0.1883, 0.7136]], "relaxed_in": "r²SCAN", "starting_structure": "a guess, made by putting other elements into a known structure and scaling its cell"}, "ground_state": {"method": "r²SCAN", "program": "our DFT code", "energy_above_hull_meV_per_atom": 156, "magnetic_order": "antiferromagnetic", "kind_of_order_is_decided_in_this_method": false}, "notes_on_the_results": {"notes": ["Within 1.5 eV of the Fermi level the density of states, per eV and atom and averaged over about 0.1 eV, is highest (0.97) at the lower end of that range. Within 1.5 eV of the Fermi level it is lowest (0.36) at +0.20 eV.", "The remaining notes are on the crystal's structure and ground state.", "The magnetic order is undecided, since the lowest states are too close to rank with confidence.", "In its magnetic order, a distortion strains the crystal by up to 1.8% and shifts atoms by up to 0.09 Å, which is averaged out in the structure that is given."]}, "run_times": {"this_property": ["Our DFT code, r²SCAN single point with density of states, 2 runs (22 atoms, 144 k-points, 700-point k-mesh for the density of states, spin-polarised): 3.7 to 3.9 min each on 16 vCPUs (AMD EPYC).", "Of these, the runs added for the analysis of the shells (methods run: r²SCAN) used 59 vCPU-minutes.", "Of these, the runs added for the analysis of the Fermi level (methods run: r²SCAN) used 62 vCPU-minutes.", "A calculation may also rest on runs that weren't added for it."]}}